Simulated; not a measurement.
{"formula": "V3W4Cr", "space_group": "P4/mmm", "property": "Bader charges", "method": {"name": "r²SCAN, with Bader's analysis of the density", "program": "our DFT code", "known_error": "In our tests on over 100 crystals, our DFT code's and VASP's mean charges of an element differed by 0.01 e in the median, and by about 0.3 e at most, in perchlorates, where our DFT code's match a calculation with all the electrons."}, "notes": ["Sites are numbered by element in the order of the structure's list, and are given only where an element's atoms differ by 0.05 e or more.", "A Bader charge is not an oxidation state: in a salt it's usually smaller, and in an alloy it also counts how the atoms share the space.", "Our own script averages the atoms' charges, and gives any maximum of the density on a bond between two like atoms of a non-metal or metalloid to those atoms.", "Electrons between the atoms, as in an electride, count as an atom's unless the density has a maximum there.", "The values leave out spin–orbit coupling.", "The remaining notes are on the crystal's structure and ground state.", "r²SCAN puts the magnetic metals Cr, Fe and Co too low in energy beside many of their compounds, so one that has been made can seem unstable, most of all where that element is among its competing phases."], "values": {"mean_charges_e": {"V": 0.74, "W": -0.62, "Cr": 0.23}, "charges_of_unlike_sites_e": {"W1": -0.73, "W2": -0.5}, "mean_basin_volumes_Å3": {"V": 10.0, "W": 18.2, "Cr": 11.0}}, "structure": {"cell": {"a": 3.049, "c": 12.236}, "sites": [["V", "1a", 0, 0, 0], ["V", "2g", 0, 0, 0.2513], ["W", "2h", 0.5, 0.5, 0.1265], ["W", "2h", 0.5, 0.5, 0.3786], ["Cr", "1b", 0, 0, 0.5]], "relaxed_in": "r²SCAN", "starting_structure": "a calculated one from the Alexandria database"}, "ground_state": {"method": "r²SCAN", "program": "our DFT code", "energy_above_hull_meV_per_atom": 42, "magnetic_order": "none"}, "run_times": {"this_property": ["Our DFT code, r²SCAN single point with Bader charges (8 atoms, 768 k-points): 33 s on 4 vCPUs (Intel Xeon)."]}}